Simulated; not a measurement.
{"formula": "K3ErCl6", "space_group": "P2_1/c", "property": "relaxed structure and formation energy", "method": {"name": "r²SCAN+rVV10", "program": "our DFT code"}, "notes": ["The hull is built from a list of measured and predicted phases of these elements, in the same method. Most of those were relaxed by a learned potential and then loosely by DFT, which in a few left the potential's cell as it was.", "A label such as K1 counts that element's sites, in the structure's order.", "The formation energy is relative to bcc K, hcp Er (taken without spin, though weak 5d moments would lower that metal by about 20 meV per atom in r²SCAN with 4f frozen) and Cl₂ molecules.", "Er is calculated as trivalent, with its 4f electrons held in the core, so their moment and levels are left out. Its PAW file is pslibrary's, regenerated with an added f projector that was set by agreement with VASP.", "Holding 4f in the core leaves false steps in formation energy from one lanthanide to the next. The energy above the hull mostly cancels these steps. A frozen 4f shell overstates the lanthanides' contraction. In our r²SCAN tests against measured cells, insulators' volumes were typically 2% too large with Pr or Nd and 1 to 2% too small with Dy to Tm, against 0.5% too large with Y, La or Lu.", "The gap in r²SCAN+rVV10 is usually too narrow, but the 4f levels that are left out, above all Pr's and Tb's, can really lie inside a wide gap, and make the real one narrower still."], "structure": {"cell": {"a": 12.921, "b": 7.667, "c": 12.316, "beta": 110.34}, "sites": [["K", "4e", 0.1099, 0.0454, 0.3745], ["K", "4e", 0.3146, 0.0524, 0.7668], ["K", "4e", 0.321, 0.5814, 0.6083], ["Er", "2a", 0, 0, 0], ["Er", "2d", 0.5, 0, 0.5], ["Cl", "4e", 0.1024, 0.0274, 0.8541], ["Cl", "4e", 0.1065, 0.7049, 0.0777], ["Cl", "4e", 0.1552, 0.1706, 0.1518], ["Cl", "4e", 0.3324, 0.6988, 0.8889], ["Cl", "4e", 0.3549, 0.2325, 0.5018], ["Cl", "4e", 0.4998, 0.6334, 0.1959]], "relaxed_in": "r²SCAN+rVV10", "before_relaxation": {"source": "a measured one from the Crystallography Open Database", "space_group": "P2_1/c", "cell": {"a": 13.07, "b": 7.713, "c": 12.577, "beta": 109.97}, "sites": [["K", "4e", 0.1082, 0.0309, 0.3711], ["K", "4e", 0.31, 0.0523, 0.7644], ["K", "4e", 0.3241, 0.5746, 0.6105], ["Er", "2a", 0, 0, 0], ["Er", "2d", 0.5, 0, 0.5], ["Cl", "4e", 0.1028, 0.0278, 0.8575], ["Cl", "4e", 0.1065, 0.7089, 0.0779], ["Cl", "4e", 0.1515, 0.1713, 0.1492], ["Cl", "4e", 0.3373, 0.7029, 0.8918], ["Cl", "4e", 0.3543, 0.2289, 0.5007], ["Cl", "4e", 0.4975, 0.6307, 0.1919]]}}, "values": {"formation_energy_eV_per_atom": -2.51, "energy_above_hull_meV_per_atom": 3, "band_gap_eV": 5.89, "gap_is_direct": true, "least_direct_gap_eV": 5.89, "density_g_per_cm3": 2.89, "volume_Å3_per_atom": 28.6, "magnetic_order_without_4f_moments": "none", "dimensions_of_bonding": 3, "is_polar": false, "nearest_neighbours_Å": {"Er–Cl": 2.57, "K–Cl": 2.96}, "neighbours": {"K1": "8 Cl (7 at 3.15 to 3.38 and 1 at 3.92 Å) [3 more Cl at 4.40 to 4.48 Å]", "K2": "8 Cl at 2.96 to 3.74 Å", "K3": "8 Cl at 3.07 to 3.52 Å", "Er1 and Er2": "6 Cl at 2.57 to 2.65 Å [ErCl₆ octahedron, angles 86 to 94°]", "Cl1, Cl2, Cl4 and Cl6": "1 Er at 2.58 to 2.65 Å and 4 K at 3.07 to 3.52 Å", "Cl3 and Cl5": "1 Er at 2.57 to 2.59 Å and 4 K (3 at 2.96 to 3.33 and 1 at 3.74 to 3.92 Å)"}, "shortest_distances_of_other_pairs_Å": {"K–Er": 3.94}, "lowest_mixture_of_other_formulas": [{"formula": "K2ErCl5", "space_group": "Pnma", "share_of_atoms": 0.8, "formation_energy_eV_per_atom": -2.569, "structure_is_by_analogy": true}, {"formula": "KCl", "space_group": "Fm-3m", "share_of_atoms": 0.2, "formation_energy_eV_per_atom": -2.288, "structure_is_from": "the Materials Project"}], "energy_above_that_mixture_meV_per_atom": 3}, "measured": ["Measured at an unlisted temperature: a = 13.070 Å, b = 7.713 Å, c = 12.577 Å and β = 109.97° (Dudek and Seifert, Zeitschrift für anorganische und allgemeine Chemie 627, 2317, 2001; COD 1531308). The relaxed volume is 4.0% smaller. In the measured cell, the relaxed fractional coordinates put every atom within 0.12 Å of its measured place.", "Measured: volume 29.79 Å³/atom (diffraction)."], "notes_on_the_results": {"notes": ["DFT reaches this structure both by itself and after a learned potential has taken the relaxation's first steps. No distortion of lower symmetry was looked for, except any that an order of spins or orbitals brings, so the crystal may be unstable against one.", "Another structure of this formula, in space group P2_1/c too but with its atoms arranged differently, lies 8 meV per atom above the crystal.", "The relaxed crystal is itself among the listed phases, one from the Materials Project, and the Materials Project or the COD lists a sample in its space group.", "No moments survive from a start with parallel spins.", "The band gap is direct, at Γ."], "on_the_method": {"known_error": "On compounds with a large volume per atom in our tests, it missed measured formation enthalpies by 0.06 eV per atom and volumes by 1.7% on average. Its competing phases and elements may have used any of our builds. Put on one zero, their energies agreed within 0.13 meV per atom in nine of ten, but about one magnetic run in fifty ended in another state."}}, "run_times": {"relaxation_and_ground_state": ["The learned potential PET-OMat, first guess at the structure, which DFT may not use (40 atoms): 13 s on 4 vCPUs (AMD EPYC).", "Our DFT code, r²SCAN+rVV10 single point, 3 runs (40 atoms): from 21 s to 29 s (both of those: 12 k-points, spin-polarised) on 16 vCPUs (AMD EPYC), summing to 76 s.", "Our DFT code, r²SCAN+rVV10 relaxation, 2 runs (40 atoms): 20 s (9 k-points, 4 steps) and 41 s (12 k-points, 9 steps) on 16 vCPUs (AMD EPYC).", "Our DFT code, r²SCAN+rVV10 single point with band energies, 2 runs (40 atoms, 12 k-points): 25 s (bands at 11 k-points) and 35 s (bands at 34 k-points) on 16 vCPUs (AMD EPYC).", "Together these used 53 vCPU-minutes."]}}